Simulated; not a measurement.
{"property": "XPS core-level shifts at a defect", "host": "zinc-blende GaP", "formula": "GaP", "space_group": "F-43m", "defect": "Si on a site of Ga next to Zn on a site of Ga", "symbol": "Si_Ga–Zn_Ga(0)", "charge": 0, "series": ["Core-level shifts of Zn in zinc-blende GaP", "Core-level shifts of Si in zinc-blende GaP", "Core-level shifts of the host's atoms around a guest on a site of Ga next to Zn on a site of Ga in zinc-blende GaP"], "method": "Every value is calculated by DFT, and not measured, in the plane-wave PAW program VASP 6.6.1. The cell has 216 sites, on a lattice from r²SCAN in our DFT code, with one mean-value k-point, a cutoff of 410 eV, a finer grid for the density than usual and the PAW files Ga_GW, P_GW, Si_GW and Zn. The start is the lowest state of this charge in an earlier search of many sites, shapes and spins, in r²SCAN and HSE06. Its relaxation is in the meta-GGA r²SCAN, as a closed shell. That state's bonds, charges and core levels are used to choose at most three atoms, within 5.5 Å of the defect. On that structure, r²SCAN, the screened hybrid HSE06 and the GGA PBEsol give each one's binding energy as the difference of two total energies (ΔSCF), without and with a whole core hole. Its electron leaves the cell, the valence electrons relax, and the atoms and the other core electrons are held. The hole has no spin, and there is no spin–orbit coupling. Such an energy holds a constant of the PAW file, so only its shift is given, from a reference in the same supercell. Our own code aligns each cell with the perfect one by its far atoms' core levels, and takes out the potential of a charged defect's images, as Kumagai and Oba's point charges (Phys. Rev. B 89, 195205) in the crystal's calculated static permittivity. Bader charges are from critic2, with the smooth valence density summed in the whole density's basins, so they can differ from all-electron ones. The warm-ups start from neutral atoms' density, which in a charged cell draws a harmless warning from VASP's mixer (BRMIX).", "definitions": "A positive shift is to a higher binding energy. It's that between two peaks of one sample, with one Fermi level, in the limit of few defects. A defect that moves the Fermi level also moves all the peaks together, which isn't counted. A charged defect's own potential is counted, with no screening by free carriers or by a nearby defect of the other sign. The initial-state part is from the Kohn–Sham core level in the ground state, and the screening part is the rest, which is negative where the electrons screen the hole better than at the reference. The final state is the one that an SCF with a closed shell reached, and there are no satellites, widths or intensities. Few atoms lie beside a dilute defect, so a shift doesn't show that its peak could be seen. A small v is a vacancy.", "lab_check": "This method missed its lab check, whose mark was a mean miss of 25%. On 36 shifts of a host's atom with one or two known bonds changed, r²SCAN's mean miss was 0.63 eV, or 56% of the measured shifts' mean size (59% in HSE06 and 52% in PBEsol). Of the 34 that were measured at 0.3 eV or more, it gave 33 the right sign and 1 almost no shift, but it gave the smaller shift of Si–H in silicon the wrong sign. All are lines of O, C, Si, Ge or As, so no metal's line was checked, and none was measured at a lone defect in a bulk crystal. They are of the same bond at a surface, at an interface or in a film, where its strain, screening and charge differ. Our shift was too large in 13 of the 14 where our defect was charged (mostly O–H), and too small in 15 of the 22 where it was neutral. On 6 shifts between two forms of a guest, mostly in heavily doped or implanted samples, r²SCAN's mean miss was 2.55 eV (89%), with every sign right. Most of that miss is from two shifts in SiO₂ between forms of opposite charge, which it made about 2.5 times too large.", "known_error": "In our tests in r²SCAN, a cell about twice as large moved 35 shifts at 16 charged defects by a mean 0.02 eV (1.5% of their mean size) and at most 0.08, and 12 shifts at 6 neutral ones by a mean 0.04 eV (6%) and at most 0.15, at a deep defect in silicon. A cutoff of 600 eV with harder PAW files for the light elements moved 20 shifts by a mean 0.01 eV (0.7%). Like atoms' core levels in the perfect cells differ by up to 0.04 eV, and mostly by under 0.01, so a shift of under 0.1 eV means little. Searching 61 defects again, with three times the random moves, found a lower state at 7 of their 183 stable charges (4%).", "notes": ["With one k-point, atoms that should be alike beside a deep defect in silicon can differ in their places and shifts, and the most shifted of them is the one given. This host has shown the same error.", "In our tests on a few gas molecules, the frozen core of this PAW file for Si made Si 2p shifts about 10% larger than all-electron ΔSCF's in PySCF with bonds to F or Cl, and about 20% with bonds to O.", "In our tests on a few gas molecules, the frozen core of this PAW file for P made P 2p shifts about 8% larger than all-electron ΔSCF's in PySCF."], "lines": [{"line": "Zn 2p", "atom": "Zn1", "which": "the defect's own Zn", "neighbours_in_r²SCAN": "4 P at 2.34 to 2.39 Å", "Bader_charge_in_r²SCAN_e": 0.63, "against": "the line of Zn_Ga(-1) in the same crystal", "shift_eV": {"r²SCAN": 0.35, "HSE06": 0.36, "PBEsol": 0.33}, "agreement_between_methods": "The three methods agree on the sign. They span 0.03 eV, or 9% of their mean size.", "parts_in_r²SCAN_eV": {"initial_state": 0.34, "screening": 0.01}, "alignment_and_images_included_in_r²SCAN_eV": 0.21, "reference_sites_in_r²SCAN": [{"neighbours": "4 P at 2.35 Å", "Bader_charge_e": 0.63}]}, {"line": "Si 2p", "atom": "Si2", "which": "the defect's own Si", "neighbours_in_r²SCAN": "4 P at 2.26 to 2.29 Å", "Bader_charge_in_r²SCAN_e": 1.94, "against": "the line of Si_Ga(+1) in the same crystal", "shift_eV": {"r²SCAN": -0.35, "HSE06": -0.35, "PBEsol": -0.33}, "agreement_between_methods": "The three methods agree on the sign. They span 0.02 eV, or 6% of their mean size.", "parts_in_r²SCAN_eV": {"initial_state": -0.35, "screening": 0.0}, "alignment_and_images_included_in_r²SCAN_eV": -0.23, "reference_sites_in_r²SCAN": [{"neighbours": "4 P at 2.28 Å", "Bader_charge_e": 1.95}]}, {"line": "P 2p", "atom": "P3", "which": "the P whose bonds the defect changes most, or one of several such, which is on or near a site of its own, 2.3 Å from the nearest part of the defect", "neighbours_in_r²SCAN": "1 Si at 2.26 Å, 2 Ga at 2.38 Å and 1 Zn at 2.39 Å", "Bader_charge_in_r²SCAN_e": -1.06, "against": "the line of P in the perfect crystal", "shift_eV": {"r²SCAN": 0.12, "HSE06": 0.12, "PBEsol": 0.11}, "agreement_between_methods": "The three methods agree on the sign. They span 0.01 eV, or 9% of their mean size.", "parts_in_r²SCAN_eV": {"initial_state": 0.06, "screening": 0.06}, "alignment_and_images_included_in_r²SCAN_eV": -0.02, "reference_sites_in_r²SCAN": [{"neighbours": "4 Ga at 2.36 Å", "Bader_charge_e": -0.8}]}], "structure_in_r²SCAN": {"shape": "One Zn lies on a 4-fold site of Ga, with 4 P at 2.34 to 2.39 Å. One Si lies on a 4-fold site of Ga, with 4 P at 2.26 to 2.29 Å. Those two atoms are 3.84 Å apart.", "largest_force_eV_per_Å": 0.02, "triplet_above_the_closed_shell_at_this_structure_and_k_point_eV": 2.1, "nearest_and_most_shifted_atoms": {"columns": "atom, x, y and z (Å from the defect's middle), Bader charge (e), and initial-state shift (eV; Ga 2p, P 2p, Si 2p and Zn 2p) from its own site in the perfect crystal, or for one of the defect's own atoms from its reference. The initial-state shifts of Ga are rough here, with the d shell frozen, which has moved them by up to 0.6 eV, or more than their size", "rows": ["Zn1 -1.359 1.359 0.024 +0.63 +0.34", "Si2 1.359 -1.359 -0.024 +1.94 -0.35", "P3 0.047 -0.047 -1.307 -1.06 +0.06", "P4 2.692 -2.691 -1.315 -1.03 +0.44", "P5 2.672 -0.046 1.315 -1.03 +0.42", "P6 0.046 -2.672 1.315 -1.03 +0.42", "P7 -2.730 0.008 1.354 -0.80 -0.39", "P8 -0.008 2.730 1.354 -0.80 -0.39", "P9 -2.704 2.704 -1.356 -0.80 -0.40", "Ga10 -1.388 -1.321 2.711 +0.80 +0.02", "Ga11 1.321 1.388 2.711 +0.80 +0.02", "Ga12 1.381 1.338 -2.708 +0.80 +0.05", "Ga13 -1.338 -1.381 -2.708 +0.80 +0.05", "Ga14 -4.069 4.069 -0.022 +0.80 -0.14", "Ga15 -4.083 1.343 2.720 +0.80 -0.16", "Ga16 -1.343 4.083 2.720 +0.80 -0.15", "Ga17 1.385 -4.080 2.717 +0.80 +0.17", "Ga18 4.080 -1.385 2.717 +0.80 +0.17"]}, "references": {"Si_Ga(+1)": "One Si lies on a 4-fold site of Ga, with 4 P at 2.28 Å.", "Zn_Ga(-1)": "One Zn lies on a 4-fold site of Ga, with 4 P at 2.35 Å."}, "primitive_cell_Å": ["2.7260 -2.7260 0.0000", "-2.7260 0.0000 -2.7260", "2.7260 2.7260 0.0000"], "supercell_matrix": [[-3, -6, -3], [-3, 0, 3], [-3, 0, -3]], "nearest_image_Å": 16.4}, "run_times": ["r²SCAN relaxation in VASP, with core levels and a triplet's single point, 3 runs (216 atoms): 640 to 1,221 s each on 16 vCPUs (AMD EPYC, Intel Xeon).", "r²SCAN relaxation of the perfect cell in VASP, with core levels (216 atoms): 505 s on 16 vCPUs (AMD EPYC).", "r²SCAN single point in VASP, and its Bader charges in critic2, 4 runs (216 atoms): 823 to 969 s each on 16 vCPUs (AMD EPYC, Intel Xeon).", "r²SCAN single points without a core hole and with each, in VASP, from a semilocal warm-up, 4 runs (216 atoms): 890 to 4,481 s each on 16 vCPUs (AMD EPYC, Intel Xeon).", "HSE06 single point without a core hole, in VASP, from a semilocal warm-up, 4 runs (216 atoms): 1,458 to 2,144 s each on 16 vCPUs (AMD EPYC, Intel Xeon).", "HSE06 single point with a core hole, in VASP, from a semilocal warm-up, 6 runs (216 atoms): 1,210 to 2,580 s each on 16 vCPUs (AMD EPYC, Intel Xeon).", "PBEsol single points without a core hole and with each, in VASP, from a semilocal warm-up, 4 runs (216 atoms): 453 to 1,138 s each on 16 vCPUs (AMD EPYC, Intel Xeon).", "PBEsol single point without a core hole, in VASP, from a semilocal warm-up (216 atoms): 176 s on 16 vCPUs (Intel Xeon)."]}